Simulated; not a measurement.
{"material": "amorphous In₁₈Sb₆Se₇₆", "nominal_atomic_percent": {"In": 18.0, "Sb": 6.0, "Se": 76.0}, "how_its_cells_were_made": "A learned potential (a NEP) cooled 6 melts of about 100 atoms (starting temperature 1200 K) at 0.7 to 6.3 K/ps, under 0.3 GPa, and another, PET-MAD, annealed them. VASP, in r²SCAN+rVV10 without spin, then relaxed each glass's atoms and volume at 0 K. The melts were cooled under a load, which was chosen to bring six trial glasses near their measured densities. So fast a quench leaves more disorder than a real glass has, and the composition may really crystallise or unmix.", "cell": "Number 1 of 6. One cell's values scatter about the glass's.", "atoms_in_the_cell": {"In": 18, "Sb": 6, "Se": 76}, "structure": {"method": "A learned potential's quench, last relaxed in r²SCAN+rVV10 by our DFT code.", "cubic_cell_side_angstrom": 14.347, "positions_angstrom": {"In": [[3.22, 13.94, 2.07], [2.01, 0.97, 12.52], [9.68, 0.77, 10.01], [13.79, 12.38, 3.22], [8.4, 5.42, 5.91], [5.42, 0.52, 13.22], [4.07, 3.79, 2.03], [2.77, 10.27, 2.01], [4.63, 5.04, 5.17], [2.32, 1.8, 4.7], [10.82, 13.83, 0.45], [11.88, 13.49, 6.78], [5.31, 5.42, 8.82], [11.69, 6.28, 6.91], [11.23, 2.71, 6.49], [11.41, 5.88, 3.38], [7.93, 0.12, 6.63], [9.89, 11.8, 3.47]], "Sb": [[7.86, 6.62, 11.19], [14.27, 4.44, 14.2], [12.28, 9.18, 1.55], [7.34, 11.71, 0.52], [1.92, 12.98, 9.32], [5.19, 4.73, 12.55]], "Se": [[6.87, 4.02, 10.44], [12.02, 10.18, 3.94], [3.33, 5.75, 0.33], [7.95, 9.98, 3.81], [8.58, 8.75, 8.71], [4.08, 9.36, 14.25], [0.03, 7.94, 5.51], [9.34, 1.7, 4.99], [0.38, 10.92, 1.26], [1.78, 5.46, 11.42], [0.68, 1.35, 6.73], [10.18, 3.13, 11.33], [4.21, 11.28, 7.32], [1.62, 9.55, 5.46], [7.08, 6.19, 13.67], [7.94, 8.72, 1.86], [10.37, 9.68, 11.78], [7.26, 10.69, 8.98], [4.6, 1.51, 3.19], [5.47, 13.99, 5.83], [3.31, 9.37, 8.4], [7.39, 0.7, 9.05], [10.13, 13.12, 11.66], [13.48, 6.99, 2.25], [1.98, 2.84, 0.03], [13.02, 2.8, 1.44], [13.65, 7.68, 7.81], [8.15, 9.34, 12.09], [3.23, 7.99, 3.21], [11.41, 7.34, 12.47], [4.25, 1.33, 6.96], [4.28, 1.4, 10.99], [5.46, 7.34, 10.71], [11.99, 1.78, 12.32], [0.24, 8.39, 13.19], [13.68, 3.29, 11.88], [0.54, 7.64, 11.15], [1.57, 11.13, 11.15], [8.72, 0.89, 1.17], [11.8, 1.12, 8.57], [13.36, 12.03, 12.78], [13.17, 0.88, 5.3], [7.96, 3.61, 4.08], [9.94, 11.35, 0.54], [9.98, 7.55, 1.48], [13.33, 14.07, 13.97], [6.06, 5.33, 3.01], [9.58, 12.4, 6.26], [10.67, 9.51, 9.32], [8.7, 2.88, 13.2], [13.53, 11.54, 7.3], [9.89, 4.67, 7.99], [0.8, 11.95, 5.61], [0.64, 0.53, 10.42], [7.66, 13.56, 2.42], [5.6, 3.24, 6.85], [7.28, 13.18, 12.72], [10.83, 3.6, 1.99], [9.29, 4.66, 0.24], [4.38, 13.58, 10.03], [2.86, 5.87, 8.01], [1.54, 4.45, 9.34], [0.89, 0.37, 2.81], [6.42, 10.71, 6.77], [12.29, 12.56, 10.77], [10.05, 7.35, 5.15], [3.97, 11.94, 3.47], [11.59, 13.82, 3.06], [12.79, 4.5, 5.3], [6.21, 6.7, 6.65], [3.56, 9.95, 10.65], [5.83, 2.81, 0.02], [12.43, 6.57, 10.66], [4.63, 7.53, 1.32], [2.31, 4.42, 4.12], [3.32, 13.39, 13.87]]}}, "density": {"method": "The volume that VASP's r²SCAN+rVV10 gave after the learned potential's quench.", "known_error": "It was about 4% under the measured density in 32 chalcogenide glasses and films.", "g_per_cm3": 4.95}, "thermal_conductivity": {"method": "Calculated by the harmonic theory of Allen and Feldman, in r²SCAN+rVV10 without spin, by our plane-wave PAW DFT code. That relaxed the cell's atoms again at its volume, to 0.003 eV/Å, and found its force constants by perturbation theory, at 300 eV and Γ. They were interpolated to 4×4×4 wavevectors, with the long-ranged forces of the Born charges. A mode's diffusivity sums its couplings to the others by the heat flux, and we gave that sum's delta function a Gaussian's standard deviation of 0.36 meV, which is four spacings of the lower half of the modes. The modes have Bose–Einstein statistics, and the structure is frozen at every temperature. Anharmonicity, the long free paths of sound waves, any electrons' heat and a film's interfaces are left out.", "known_error": "It usually reads low, and it failed its check on changes. For about 35 chalcogenide glasses and films at room temperature, it gave a median of about 0.75 of the measured value, and 0.6 to 1.15 for eight in ten. Most bulk selenides read about 0.7, as did Ge₂Sb₂Te₅, the best-measured film, while one laboratory's films and two Te-rich glasses mostly read high. It followed the changes among bulk Ge–Ga–Se glasses, but among like tellurides it did worse than assuming none. Other temperatures are unchecked, and many such glasses soften or crystallise below 600 K.", "at_300_k_w_per_m_k": 0.151, "along_x_y_and_z_at_300_k_w_per_m_k": [0.163, 0.148, 0.143], "by_temperature_w_per_m_k": {"100 K": 0.138, "150 K": 0.146, "200 K": 0.149, "250 K": 0.151, "300 K": 0.151, "400 K": 0.152, "500 K": 0.153, "600 K": 0.153}}, "dielectric_response": {"method": "Perturbation theory in r²SCAN+rVV10 by our DFT code, on one shifted k-point, with the ions' part from the harmonic modes at Γ. One soft mode can dominate that part in a cell.", "known_error": "These weren't checked against measurements, and defect levels in a quenched cell's gap can inflate them. In 99 chalcogenide cells the electronic constant was a median 6% above that of a method in VASP, and the static one 9%.", "electronic_dielectric_constant": 8.61, "static_dielectric_constant": 18.5, "mean_born_charges_e": {"In": 2.95, "Sb": 2.7, "Se": -0.91}}, "notes_on_the_results": {"remarks": ["4 of the 6 melts showed Bragg peaks at first, and ended amorphous only when cooled again, faster."]}, "run_times": ["r²SCAN+rVV10 relaxation, perturbation theory with a field and Allen–Feldman sums in our DFT code (100 atoms): 1,118 s on 16 vCPUs (AMD EPYC)."]}